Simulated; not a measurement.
{"series": "Ions by the loss of Br from MBr3(CO), in the gas", "what_changes": "the central atom, M", "about": "These values are gathered from the members' own records, and the series may have further members that aren't given here. A pair of members is compared in the methods that have both. The methods disagree on it if two put it in opposite orders, each by more than any stated margin, and it's otherwise too close to tell if one is within that margin. Signs are counted likewise. A percentage is null where the mean size is within the margin. Agreement between methods doesn't show that they're right.", "quantities": [{"quantity": "the threshold at 0 K of dissociative attachment, with the electron on what is lost, in eV", "methods_and_checks": ["A threshold is the least energy that an electron has to bring for the parts at rest, with no barrier or resonance calculated, and a negative one means that the step gives out energy. Single points in PySCF, in a triple-zeta basis with diffuse functions (quadruple zeta for CCSD(T)), on ωB97X-D3(BJ) structures, with a shared spin–orbit shift and, unless the value is vertical, zero-point energy. A member may never have been made. Each ion has the lowest form that any start reached. Other isomers weren't searched for, and may lie lower. Thresholds of attachment aren't checked against measurements."], "members": [{"member": "e⁻ + BBr3(CO) → BBr2(CO) + Br⁻", "ωB97M-V": -0.57, "PBE0-D3(BJ)": -0.63, "r²SCAN-D4": -0.73, "B2GP-PLYP-D3(BJ)": -0.53, "CCSD(T)": -0.47}, {"member": "e⁻ + AlBr3(CO) → AlBr2(CO) + Br⁻", "ωB97M-V": 1.04, "PBE0-D3(BJ)": 0.85, "r²SCAN-D4": 0.76, "B2GP-PLYP-D3(BJ)": 1.07, "CCSD(T)": 1.12}, {"member": "e⁻ + GaBr3(CO) → GaBr2(CO) + Br⁻", "ωB97M-V": 0.28, "PBE0-D3(BJ)": 0.31, "r²SCAN-D4": 0.29, "B2GP-PLYP-D3(BJ)": 0.39, "CCSD(T)": 0.38}, {"member": "e⁻ + InBr3(CO) → InBr2(CO) + Br⁻", "ωB97M-V": 0.0, "PBE0-D3(BJ)": -0.03, "r²SCAN-D4": -0.06, "B2GP-PLYP-D3(BJ)": 0.02, "CCSD(T)": 0.03}], "agreement": {"margin": 0.05, "all methods": {"on_each_member's_sign": {"agree": 3, "disagree": 0, "too_close_to_tell": 1}, "on_each_pair's_order": {"agree": 6, "disagree": 0}}, "PBE0-D3(BJ) against ωB97M-V": {"on_each_member's_sign": {"agree": 3, "disagree": 0, "too_close_to_tell": 1}, "on_each_pair's_order": {"agree": 6, "disagree": 0}, "mean_difference": -0.0625, "mean_absolute_difference_as_percent_of_the_mean_size": 16.4, "mean_absolute_difference_in_changes_between_members_as_percent_of_their_mean_size": 13.5}, "r²SCAN-D4 against ωB97M-V": {"on_each_member's_sign": {"agree": 3, "disagree": 0, "too_close_to_tell": 1}, "on_each_pair's_order": {"agree": 6, "disagree": 0}, "mean_difference": -0.123, "mean_absolute_difference_as_percent_of_the_mean_size": 27.0, "mean_absolute_difference_in_changes_between_members_as_percent_of_their_mean_size": 19.0}, "B2GP-PLYP-D3(BJ) against ωB97M-V": {"on_each_member's_sign": {"agree": 3, "disagree": 0, "too_close_to_tell": 1}, "on_each_pair's_order": {"agree": 6, "disagree": 0}, "mean_difference": 0.05, "mean_absolute_difference_as_percent_of_the_mean_size": 10.6, "mean_absolute_difference_in_changes_between_members_as_percent_of_their_mean_size": 5.5}, "CCSD(T) against ωB97M-V": {"on_each_member's_sign": {"agree": 3, "disagree": 0, "too_close_to_tell": 1}, "on_each_pair's_order": {"agree": 6, "disagree": 0}, "mean_difference": 0.0775, "mean_absolute_difference_as_percent_of_the_mean_size": 16.4, "mean_absolute_difference_in_changes_between_members_as_percent_of_their_mean_size": 4.5}}}, {"quantity": "the threshold at 0 K of dissociative ionisation, in eV", "methods_and_checks": ["A threshold is the least energy that an electron has to bring for the parts at rest, with no barrier or resonance calculated, and a negative one means that the step gives out energy. Single points in PySCF, in a triple-zeta basis with diffuse functions (quadruple zeta for CCSD(T)), on ωB97X-D3(BJ) structures, with a shared spin–orbit shift and, unless the value is vertical, zero-point energy. A member may never have been made. Each ion has the lowest form that any start reached. Other isomers weren't searched for, and may lie lower. The check that follows covers only the members that are marked as within it. On 16 measured thresholds of dissociative ionisation (of halomethanes, three hydrides and three carbonyls), ωB97M-V is off by a mean of 0.25 eV (2.1%), which passes the limit of 3% that was set beforehand, as do its trends."], "members": [{"member": "e⁻ + BBr3(CO) → BBr2(CO)⁺ + Br + 2 e⁻", "ωB97M-V": 10.51, "PBE0-D3(BJ)": 10.65, "r²SCAN-D4": 10.63, "B2GP-PLYP-D3(BJ)": 10.49, "CCSD(T)": 10.54}, {"member": "e⁻ + AlBr3(CO) → AlBr2(CO)⁺ + Br + 2 e⁻", "ωB97M-V": 11.13, "PBE0-D3(BJ)": 11.21, "r²SCAN-D4": 11.26, "B2GP-PLYP-D3(BJ)": 11.15, "CCSD(T)": 11.17}, {"member": "e⁻ + GaBr3(CO) → GaBr2(CO)⁺ + Br + 2 e⁻", "ωB97M-V": 10.83, "PBE0-D3(BJ)": 10.89, "r²SCAN-D4": 10.96, "B2GP-PLYP-D3(BJ)": 10.87, "CCSD(T)": 10.88}, {"member": "e⁻ + InBr3(CO) → InBr2(CO)⁺ + Br + 2 e⁻", "ωB97M-V": 10.67, "PBE0-D3(BJ)": 10.69, "r²SCAN-D4": 10.79, "B2GP-PLYP-D3(BJ)": 10.69, "CCSD(T)": 10.73}], "agreement": {"margin": 0.05, "all methods": {"on_each_member's_sign": {"agree": 4, "disagree": 0}, "on_each_pair's_order": {"agree": 5, "disagree": 0, "too_close_to_tell": 1}}, "PBE0-D3(BJ) against ωB97M-V": {"on_each_member's_sign": {"agree": 4, "disagree": 0}, "on_each_pair's_order": {"agree": 5, "disagree": 0, "too_close_to_tell": 1}, "mean_difference": 0.075, "mean_absolute_difference_as_percent_of_the_mean_size": 0.7, "mean_absolute_difference_in_changes_between_members_as_percent_of_their_mean_size": 18.8}, "r²SCAN-D4 against ωB97M-V": {"on_each_member's_sign": {"agree": 4, "disagree": 0}, "on_each_pair's_order": {"agree": 6, "disagree": 0}, "mean_difference": 0.125, "mean_absolute_difference_as_percent_of_the_mean_size": 1.2, "mean_absolute_difference_in_changes_between_members_as_percent_of_their_mean_size": 2.0}, "B2GP-PLYP-D3(BJ) against ωB97M-V": {"on_each_member's_sign": {"agree": 4, "disagree": 0}, "on_each_pair's_order": {"agree": 6, "disagree": 0}, "mean_difference": 0.015, "mean_absolute_difference_as_percent_of_the_mean_size": 0.2, "mean_absolute_difference_in_changes_between_members_as_percent_of_their_mean_size": 8.9}, "CCSD(T) against ωB97M-V": {"on_each_member's_sign": {"agree": 4, "disagree": 0}, "on_each_pair's_order": {"agree": 6, "disagree": 0}, "mean_difference": 0.045, "mean_absolute_difference_as_percent_of_the_mean_size": 0.4, "mean_absolute_difference_in_changes_between_members_as_percent_of_their_mean_size": 5.0}}}, {"quantity": "the threshold at 0 K of dissociative attachment, with the electron on what remains, in eV", "methods_and_checks": ["A threshold is the least energy that an electron has to bring for the parts at rest, with no barrier or resonance calculated, and a negative one means that the step gives out energy. Single points in PySCF, in a triple-zeta basis with diffuse functions (quadruple zeta for CCSD(T)), on ωB97X-D3(BJ) structures, with a shared spin–orbit shift and, unless the value is vertical, zero-point energy. A member may never have been made. Each ion has the lowest form that any start reached. Other isomers weren't searched for, and may lie lower. Thresholds of attachment aren't checked against measurements."], "members": [{"member": "e⁻ + BBr3(CO) → BBr2(CO)⁻ + Br", "ωB97M-V": 0.9, "PBE0-D3(BJ)": 0.96, "r²SCAN-D4": 1.01, "B2GP-PLYP-D3(BJ)": 1.0, "CCSD(T)": 0.94}, {"member": "e⁻ + AlBr3(CO) → AlBr2(CO)⁻ (as loosely held pieces) + Br", "note": "AlBr2(CO)⁻ has 1 stretched or broken Al–C bond (3.96 Å). Without the long bond, its pieces are AlBr2 (Hirshfeld charge -0.94) and CO (Hirshfeld charge -0.06). So this value isn't comparable with an intact ion's.", "ωB97M-V": 1.92, "PBE0-D3(BJ)": 2.14, "r²SCAN-D4": 2.35, "B2GP-PLYP-D3(BJ)": 2.13, "CCSD(T)": 2.05}, {"member": "e⁻ + GaBr3(CO) → GaBr2(CO)⁻ (as loosely held pieces) + Br", "note": "GaBr2(CO)⁻ has 1 stretched or broken Ga–C bond (3.26 Å). Without the long bond, its pieces are GaBr2 (Hirshfeld charge -0.95) and CO (Hirshfeld charge -0.05). So this value isn't comparable with an intact ion's.", "ωB97M-V": 0.37, "PBE0-D3(BJ)": 0.6, "r²SCAN-D4": 0.68, "B2GP-PLYP-D3(BJ)": 0.6, "CCSD(T)": 0.51}, {"member": "e⁻ + InBr3(CO) → InBr2(CO)⁻ + Br", "ωB97M-V": -0.02, "PBE0-D3(BJ)": 0.08, "r²SCAN-D4": 0.13, "B2GP-PLYP-D3(BJ)": 0.0, "CCSD(T)": -0.01}], "agreement": {"margin": 0.05, "all methods": {"on_each_member's_sign": {"agree": 3, "disagree": 0, "too_close_to_tell": 1}, "on_each_pair's_order": {"agree": 6, "disagree": 0}}, "PBE0-D3(BJ) against ωB97M-V": {"on_each_member's_sign": {"agree": 3, "disagree": 0, "too_close_to_tell": 1}, "on_each_pair's_order": {"agree": 6, "disagree": 0}, "mean_difference": 0.153, "mean_absolute_difference_as_percent_of_the_mean_size": 19.0, "mean_absolute_difference_in_changes_between_members_as_percent_of_their_mean_size": 9.9}, "r²SCAN-D4 against ωB97M-V": {"on_each_member's_sign": {"agree": 3, "disagree": 0, "too_close_to_tell": 1}, "on_each_pair's_order": {"agree": 6, "disagree": 0}, "mean_difference": 0.25, "mean_absolute_difference_as_percent_of_the_mean_size": 31.2, "mean_absolute_difference_in_changes_between_members_as_percent_of_their_mean_size": 17.6}, "B2GP-PLYP-D3(BJ) against ωB97M-V": {"on_each_member's_sign": {"agree": 3, "disagree": 0, "too_close_to_tell": 1}, "on_each_pair's_order": {"agree": 6, "disagree": 0}, "mean_difference": 0.14, "mean_absolute_difference_as_percent_of_the_mean_size": 17.4, "mean_absolute_difference_in_changes_between_members_as_percent_of_their_mean_size": 11.7}, "CCSD(T) against ωB97M-V": {"on_each_member's_sign": {"agree": 3, "disagree": 0, "too_close_to_tell": 1}, "on_each_pair's_order": {"agree": 6, "disagree": 0}, "mean_difference": 0.08, "mean_absolute_difference_as_percent_of_the_mean_size": 10.0, "mean_absolute_difference_in_changes_between_members_as_percent_of_their_mean_size": 7.6}}}]}